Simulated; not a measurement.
{"material": "amorphous SiO₂/largely crystalline HfO₂ with an oxide layer of 50% In and 50% Nb, at 10.9×10¹⁴ cations/cm²", "family": "thinner and thicker dipole layers between amorphous silica and largely crystalline hafnia", "design": {"dopant": "Nb", "codopant": "In", "share": 50, "cations": 12}, "added_cations_1e14_per_cm2": {"In": 5.44, "Nb": 5.44}, "method": "Learned potentials made this structure. NEP89 quenched the two films, and PET-MAD relaxed them, and then, with every mass set to 25 u, melted the middle of the stack at 5000 K, held it at 3200 K for 4.5 ps, cooled it to 1400 K in 9 ps and then to 100 K, and relaxed it. r²SCAN at 500 eV (PAW, Γ point, dipole correction) then relaxed it for up to 12 steps, towards 0.12 eV/Å. Atoms tagged 0 stayed where the potentials put them, and those tagged 2 moved as one body. The undoped stacks' and crystalline oxides' values were calculated beforehand in the DFT code, with the same PAW files. A threshold shift is the vacuum step of a blank, which is the same stack with a layer of HfO₂, less this stack's. The blank's layer has as many cations as this one. What HSE06 adds to the blank is taken from a blank with eight. No cell was tested for whether bonds still join the silica to the hafnia.", "check_against_measurements": "At this dose the method failed its check. With La, Al and Y, mean shifts from the blank were 0.37 V off, where predicting no shift gives 0.29, though the three came out in the measured order. From the stack with no layer, which wasn't the check's zero, they were 0.20 V off. The measured values were interpolated or scaled from other doses, and the other elements and quantities are unchecked at this one. No measured shift was compared for In. No measured shift was compared for Nb.", "limits": "There is no silicon channel, gate metal or fixed charge, and the layer was put at the interface by hand. The potentials have no explicit long-range electrostatics. PET-MAD's energies favour large dipoles more than r²SCAN's do, so it probably exaggerates differences between layers. The slab's free faces can set its gap. The melt's height is fixed by an assumed volume for each oxide, which the added thickness mostly repeats.", "note": "This is one small glass. Its step scatters from glass to glass by 0.6 to 1.2 V, depending on the layer, so only the mean of many is a prediction. A state's shares are as the DFT code divides it among the atoms, and another division would give other shares.", "zero_of_the_shifts": "The blank only adds HfO₂ to HfO₂, which should shift nothing, yet its vacuum step lies 0.41 ± 0.05 V from that of the stack with no layer, for an unknown cause. So the zero of these shifts is unsure by about that much, and those from the blank were mostly more negative than the measured ones. This layer's mean shift is negative from the blank and positive from the stack with no layer, so the calculation doesn't show which way it moves a threshold.", "threshold_shift_of_all_cells_V": {"mean": -0.185, "standard_error": 0.071, "cells": 127, "mean_from_the_stack_with_no_layer": 0.226}, "r2SCAN": {"vacuum_step_hafnia_less_silica_eV": -1.178, "slab_gap_eV": 3.334, "highest_filled_state_shares": {"O": 0.93, "Si": 0.01, "Hf": 0.02, "Nb": 0.02, "In": 0.02}, "lowest_empty_state_shares": {"O": 0.5, "Si": 0.04, "Hf": 0.03, "Nb": 0.15, "In": 0.28}, "threshold_shift_V": -0.43, "largest_force_left_eV_per_angstrom": 0.106, "dopants": {"In": {"effective_coordination_number": 4.47, "oxygen_bond_angstrom": 2.107, "share_of_its_oxygens_on_Si": 0.48, "share_of_its_oxygens_on_Hf": 0.29}, "Nb": {"effective_coordination_number": 4.8, "oxygen_bond_angstrom": 1.926, "share_of_its_oxygens_on_Si": 0.12, "share_of_its_oxygens_on_Hf": 0.48}}, "Si_O_Si_bridges": 41, "oxygens_on_one_Si": 14, "O_O_bonds": 0}, "structure_from_the_learned_potentials": {"cell_angstrom": [10.5, 10.5, 31.0], "elements": "O Si O O O O Si O O O Si O O O Si O O Si O Si O Si O O O Si O Si Si O Si Si O O O O Si O O O O O Si O O O O O Si Si Si Si O O O O O O O O Si O O Si Si Si O O Si O Si O Hf O O O Hf Hf Hf O O O Hf Hf O O O Hf Hf O O Hf O O O O Hf O O Hf Hf Hf O O O O O O Hf O Hf O O O O O Hf O Hf Hf O Hf O Hf O O O O O O Hf O Hf O O O O O Hf Hf O O O O O O O O Nb O O In Nb O O Nb O Nb O O In O O Nb In O O O O O O O O In O In O O In Nb", "tags": "101011110110010110111010100010111101110000100001001010100100000101101100222222211122122112121111122112221122211121212121212121212211221212111211111111111111111111111111111111111111", "positions_angstrom": [[3.56, 6.314, 14.805], [9.276, 6.598, 8.85], [1.896, 10.092, 10.792], [2.996, 5.014, 5.133], [6.673, 2.993, 10.746], [9.144, 9.051, 14.891], [0.294, 5.511, 14.093], [0.638, 9.078, 12.757], [1.563, 6.036, 6.864], [9.608, 5.875, 13.02], [2.117, 9.159, 12.146], [9.256, 2.443, 7.418], [2.486, 1.594, 8.858], [5.458, 1.028, 13.143], [8.118, 1.306, 7.307], [8.826, 6.582, 10.4], [7.181, 3.692, 14.269], [5.619, 5.34, 8.404], [3.988, 1.079, 11.0], [2.972, 0.422, 9.905], [7.38, 5.151, 11.912], [3.418, 9.474, 7.387], [2.925, 2.246, 13.169], [8.483, 7.932, 8.332], [4.034, 7.841, 20.153], [4.455, 5.193, 5.836], [5.246, 6.572, 5.474], [1.819, 4.564, 6.201], [8.911, 5.512, 11.6], [4.248, 5.209, 7.494], [3.903, 1.017, 12.625], [0.044, 3.148, 10.213], [0.746, 6.802, 14.863], [9.87, 4.398, 10.96], [0.328, 7.123, 8.797], [7.705, 4.688, 16.553], [6.93, 0.361, 12.866], [1.291, 2.754, 11.184], [0.644, 3.569, 8.705], [4.739, 2.2, 7.55], [10.146, 8.079, 6.422], [4.772, 8.794, 6.811], [3.822, 5.446, 16.131], [6.522, 4.073, 7.885], [7.016, 1.912, 6.273], [3.622, 9.763, 8.99], [6.17, 6.789, 7.932], [7.361, 0.553, 11.302], [5.922, 2.996, 6.794], [5.887, 7.631, 6.559], [7.651, 1.771, 10.247], [8.675, 8.676, 6.906], [2.809, 7.714, 11.954], [8.685, 10.321, 6.955], [9.285, 2.087, 10.236], [0.257, 4.085, 6.097], [2.465, 3.141, 6.722], [10.286, 4.415, 15.203], [2.119, 8.528, 7.24], [7.323, 1.287, 8.721], [10.026, 3.853, 7.551], [3.101, 0.407, 6.654], [5.366, 3.873, 5.534], [6.637, 4.818, 15.266], [0.922, 7.451, 7.303], [6.068, 4.436, 11.279], [5.516, 5.276, 9.985], [9.201, 5.213, 7.951], [1.479, 2.926, 12.804], [6.852, 6.377, 14.737], [3.167, 1.871, 7.402], [7.318, 8.254, 6.068], [9.773, 2.4, 24.337], [8.418, 9.404, 25.798], [3.168, 5.9, 25.808], [8.418, 5.899, 25.799], [9.786, 5.899, 24.331], [7.117, 4.147, 25.437], [9.786, 9.401, 24.329], [6.978, 5.831, 21.945], [4.887, 1.611, 18.211], [9.826, 2.298, 16.501], [1.871, 7.649, 25.438], [7.123, 7.65, 25.429], [9.511, 5.966, 22.194], [8.36, 0.664, 23.847], [5.968, 2.402, 25.866], [0.221, 2.502, 20.596], [8.07, 7.637, 21.744], [3.11, 4.142, 23.856], [0.842, 2.417, 18.549], [1.864, 0.652, 25.445], [6.921, 2.278, 21.93], [4.196, 9.387, 22.253], [10.268, 5.272, 18.119], [8.654, 7.351, 16.711], [5.468, 9.402, 20.625], [0.716, 2.4, 25.867], [5.639, 4.147, 24.053], [5.377, 2.188, 20.439], [0.739, 3.808, 17.017], [4.534, 5.9, 24.335], [0.39, 4.147, 24.054], [5.978, 5.905, 25.857], [1.643, 9.345, 21.821], [9.447, 2.327, 22.206], [3.122, 7.652, 23.853], [5.638, 0.654, 24.053], [4.522, 2.401, 24.344], [1.682, 2.405, 22.008], [2.713, 0.604, 21.84], [1.293, 4.23, 20.3], [5.979, 9.398, 25.859], [7.004, 5.949, 18.884], [5.649, 7.652, 24.041], [10.416, 9.462, 18.09], [7.117, 0.653, 25.436], [6.617, 0.572, 20.151], [4.533, 9.402, 24.337], [0.184, 9.244, 20.231], [3.16, 2.403, 25.826], [2.786, 7.633, 21.736], [8.361, 4.141, 23.849], [7.932, 4.037, 21.778], [0.727, 5.903, 25.861], [4.003, 0.479, 20.299], [3.167, 9.403, 25.809], [4.264, 2.439, 22.162], [0.39, 0.654, 24.054], [3.109, 0.664, 23.858], [2.903, 4.196, 21.591], [1.713, 5.932, 21.987], [1.865, 4.147, 25.444], [8.41, 2.402, 25.816], [3.9, 5.206, 20.008], [0.401, 7.651, 24.044], [9.27, 4.104, 20.298], [8.373, 7.652, 23.844], [8.097, 0.62, 21.684], [0.18, 5.88, 20.544], [6.464, 7.668, 20.464], [0.726, 9.397, 25.86], [2.488, 4.546, 16.545], [9.512, 9.397, 21.981], [1.367, 7.569, 20.004], [8.208, 0.992, 13.722], [6.233, 4.046, 20.364], [2.304, 8.506, 16.449], [2.609, 10.406, 16.111], [7.484, 0.734, 17.215], [2.876, 10.15, 18.081], [9.468, 0.789, 17.853], [8.422, 5.875, 17.787], [6.417, 8.997, 16.052], [5.387, 9.3, 18.449], [2.737, 1.497, 18.727], [2.426, 1.726, 16.804], [5.744, 0.188, 17.273], [3.124, 10.142, 13.1], [4.347, 5.969, 22.208], [10.133, 0.044, 13.649], [0.923, 10.431, 15.308], [4.823, 4.553, 12.299], [7.427, 8.22, 14.858], [0.173, 8.302, 16.188], [3.405, 2.863, 19.826], [4.465, 0.146, 15.767], [0.206, 2.175, 13.511], [6.913, 9.266, 13.3], [9.388, 0.789, 20.014], [6.986, 9.437, 22.058], [1.483, 4.58, 13.225], [4.259, 6.354, 17.388], [3.506, 6.026, 12.848], [9.316, 7.549, 20.09], [3.499, 8.024, 18.151], [1.453, 0.668, 20.114], [5.146, 4.506, 15.79], [8.913, 2.793, 14.715], [5.536, 5.886, 20.459]]}, "structure_after_r2SCAN": {"cell_angstrom": [10.5, 10.5, 31.0], "elements": "O Si O O O O Si O O O Si O O O Si O O Si O Si O Si O O O Si O Si Si O Si Si O O O O Si O O O O O Si O O O O O Si Si Si Si O O O O O O O O Si O O Si Si Si O O Si O Si O Hf O O O Hf Hf Hf O O O Hf Hf O O O Hf Hf O O Hf O O O O Hf O O Hf Hf Hf O O O O O O Hf O Hf O O O O O Hf O Hf Hf O Hf O Hf O O O O O O Hf O Hf O O O O O Hf Hf O O O O O O O O Nb O O In Nb O O Nb O Nb O O In O O Nb In O O O O O O O O In O In O O In Nb", "tags": "101011110110010110111010100010111101110000100001001010100100000101101100222222211122122112121111122112221122211121212121212121212211221212111211111111111111111111111111111111111111", "positions_angstrom": [[3.686, 6.284, 14.67], [9.276, 6.598, 8.85], [1.894, 10.105, 10.786], [2.996, 5.014, 5.133], [6.719, 2.972, 10.736], [9.185, 8.972, 14.782], [0.339, 5.449, 14.006], [0.664, 8.99, 12.703], [1.563, 6.036, 6.864], [9.635, 5.857, 12.975], [2.138, 9.116, 12.096], [9.256, 2.443, 7.418], [2.486, 1.594, 8.858], [5.486, 0.95, 13.104], [8.118, 1.306, 7.307], [8.845, 6.563, 10.395], [7.214, 3.609, 14.123], [5.619, 5.34, 8.404], [4.015, 1.043, 10.979], [2.974, 0.422, 9.897], [7.376, 5.153, 11.881], [3.418, 9.474, 7.387], [2.954, 2.192, 13.131], [8.483, 7.932, 8.332], [4.146, 7.775, 19.998], [4.455, 5.193, 5.836], [5.246, 6.572, 5.474], [1.819, 4.564, 6.201], [8.912, 5.477, 11.577], [4.248, 5.209, 7.494], [3.935, 0.965, 12.599], [0.046, 3.106, 10.197], [0.848, 6.717, 14.775], [9.848, 4.336, 10.954], [0.328, 7.123, 8.797], [7.762, 4.572, 16.413], [6.952, 0.278, 12.814], [1.316, 2.708, 11.13], [0.644, 3.569, 8.705], [4.739, 2.2, 7.55], [10.146, 8.079, 6.422], [4.772, 8.794, 6.811], [3.902, 5.404, 15.996], [6.522, 4.073, 7.885], [7.016, 1.912, 6.273], [3.622, 9.763, 8.99], [6.17, 6.789, 7.932], [7.37, 0.503, 11.255], [5.922, 2.996, 6.794], [5.887, 7.631, 6.559], [7.672, 1.739, 10.242], [8.675, 8.676, 6.906], [2.852, 7.688, 11.862], [8.685, 10.321, 6.955], [9.31, 2.023, 10.222], [0.257, 4.085, 6.097], [2.465, 3.141, 6.722], [10.329, 4.338, 15.089], [2.119, 8.528, 7.24], [7.323, 1.287, 8.721], [10.026, 3.853, 7.551], [3.101, 0.407, 6.654], [5.366, 3.873, 5.534], [6.681, 4.728, 15.139], [0.922, 7.451, 7.303], [6.082, 4.396, 11.263], [5.522, 5.257, 9.981], [9.201, 5.213, 7.951], [1.512, 2.866, 12.745], [6.888, 6.284, 14.625], [3.167, 1.871, 7.402], [7.318, 8.254, 6.068], [9.863, 2.346, 24.162], [8.508, 9.349, 25.622], [3.258, 5.845, 25.632], [8.508, 5.845, 25.623], [9.876, 5.844, 24.155], [7.206, 4.093, 25.261], [9.876, 9.347, 24.153], [7.059, 5.772, 21.768], [4.949, 1.561, 18.04], [9.892, 2.235, 16.397], [1.961, 7.595, 25.262], [7.213, 7.596, 25.253], [9.593, 5.889, 22.013], [8.45, 0.609, 23.672], [6.058, 2.348, 25.69], [0.322, 2.45, 20.43], [8.162, 7.584, 21.574], [3.2, 4.088, 23.681], [0.961, 2.386, 18.398], [1.953, 0.597, 25.269], [7.01, 2.227, 21.751], [4.287, 9.332, 22.076], [10.387, 5.225, 17.946], [8.705, 7.224, 16.525], [5.558, 9.347, 20.445], [0.806, 2.346, 25.691], [5.729, 4.093, 23.877], [5.474, 2.142, 20.259], [0.838, 3.742, 16.861], [4.624, 5.846, 24.159], [0.48, 4.093, 23.879], [6.068, 5.851, 25.682], [1.736, 9.278, 21.626], [9.533, 2.285, 22.025], [3.212, 7.598, 23.677], [5.728, 0.6, 23.877], [4.611, 2.347, 24.168], [1.776, 2.346, 21.844], [2.805, 0.548, 21.666], [1.386, 4.176, 20.156], [6.069, 9.344, 25.683], [7.096, 5.894, 18.714], [5.738, 7.597, 23.865], [10.451, 9.379, 17.943], [7.206, 0.598, 25.26], [6.71, 0.523, 19.972], [4.623, 9.347, 24.161], [0.276, 9.186, 20.063], [3.249, 2.348, 25.65], [2.894, 7.576, 21.571], [8.45, 4.087, 23.673], [8.035, 3.985, 21.597], [0.816, 5.849, 25.686], [4.096, 0.431, 20.131], [3.257, 9.349, 25.633], [4.361, 2.391, 21.981], [0.48, 0.6, 23.878], [3.198, 0.609, 23.682], [2.993, 4.139, 21.43], [1.8, 5.903, 21.8], [1.955, 4.093, 25.268], [8.5, 2.348, 25.641], [4.01, 5.135, 19.851], [0.49, 7.596, 23.868], [9.354, 4.057, 20.1], [8.463, 7.598, 23.668], [8.181, 0.567, 21.507], [0.284, 5.832, 20.364], [6.578, 7.617, 20.282], [0.816, 9.343, 25.684], [2.565, 4.501, 16.369], [9.602, 9.355, 21.811], [1.495, 7.521, 19.766], [8.227, 0.914, 13.662], [6.354, 3.988, 20.17], [2.358, 8.446, 16.3], [2.658, 10.341, 15.94], [7.525, 0.712, 17.01], [2.929, 10.104, 17.904], [9.49, 0.699, 17.686], [8.514, 5.764, 17.627], [6.479, 8.914, 15.946], [5.43, 9.247, 18.296], [2.825, 1.453, 18.548], [2.51, 1.677, 16.622], [5.792, 0.121, 17.108], [3.133, 10.098, 13.077], [4.436, 5.916, 22.04], [10.151, -0.025, 13.563], [0.926, 10.386, 15.233], [4.823, 4.466, 12.261], [7.476, 8.119, 14.757], [0.227, 8.231, 16.055], [3.481, 2.805, 19.656], [4.526, 0.085, 15.624], [0.238, 2.115, 13.436], [6.952, 9.184, 13.206], [9.477, 0.734, 19.835], [7.077, 9.386, 21.88], [1.516, 4.527, 13.13], [4.314, 6.313, 17.257], [3.498, 5.964, 12.733], [9.43, 7.498, 19.947], [3.482, 7.947, 18.04], [1.539, 0.626, 19.954], [5.2, 4.425, 15.686], [8.933, 2.716, 14.642], [5.648, 5.831, 20.284]]}, "run_times": ["melt and quench of 2 cells with the learned potential PET-MAD, 64 runs (180 atoms): 2,372 to 5,645 s each on 4 vCPUs (AMD EPYC, Intel Xeon).", "r²SCAN relaxation, 128 runs (180 atoms): 135 to 1,018 s each on 16 vCPUs (AMD EPYC, Intel Xeon).", "HSE06 single point, 4 runs (180 atoms): 771 to 895 s each on 16 vCPUs (AMD EPYC)."]}